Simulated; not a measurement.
{"material": "amorphous Si₇₇Zn₂₃ oxide", "family": "silicate glasses and oxynitrides", "design": {"base": "Si", "second": "Zn", "second_percent": 23, "third": null, "third_percent": 0, "fourth": null, "fourth_percent": 0, "nitrogen": 0}, "nominal_atomic_percent": {"O": 63.9, "Si": 27.8, "Zn": 8.3}, "method": "One cell of this glass, which learned potentials quenched from the melt and DFT then relaxed. One cell's values scatter about the glass's. Springs kept the hot anions from pairing. So fast a quench leaves more disorder than a real glass has, and the composition may really crystallise or unmix. VASP then calculated the cells in r²SCAN+rVV10 at one k-point, without spin. A learned potential proposes how the ions follow a strain or a field, and directions in which it slides are pinned. That can leave one cell's modulus a fifth too high. The moduli are Voigt's averages, an upper bound. Neighbours are counted within 1.32 times the cation's usual distance to its three nearest anions, and their means are over the cations. The mean bond length averages each kind of bond's median. The formation energy is from the elements' crystals and molecules, with no correction. The electrons' responses are plain r²SCAN's. The spectrum is of independent electrons on a finer mesh, with the empty bands raised by HSE06's shift. Tauc's line is fitted where α is 30,000 to 200,000 per cm, and no gap is given where it ends well below the cells' lowest transitions. The index is at 633 nm, from ε∞ in a finite field, with that spectrum's dispersion.", "check_against_measurements": {"summary": "Against measurements on dense films and bulk glasses of oxides and oxynitrides, this method's mean error, and its root-mean-square error in a change, were: density 1% low and 5% (45 cases); Young's modulus 18% low and 21% (29 cases); index 1% high and 3% (34 cases); dielectric constant κ 3% low and 37% (76 cases); Tauc gap 13% low and 23% (31 cases, and 1 with no value). Over amorphous materials of all sorts, they were 1% high and 2% for 50 bond lengths, and 1% high and 13% for 53 coordination numbers. No formation energy or thermal conductivity was compared.", "properties": {"density": {"bar": "met", "least_change_taken_as_resolved": "12%"}, "Young's modulus": {"bar": "missed, with an error in a change of 21% (23% among films), against a bar of 11% and 64% for predicting no change", "least_change_taken_as_resolved": "26%"}, "refractive index": {"bar": "missed, with an error in a change of 4.1% among films, against a bar of 3.5% and 19% for predicting no change", "least_change_taken_as_resolved": "7%"}, "dielectric constant κ": {"bar": "missed, with an error in a change of 37% (45% among films), against a bar of 15% and 90% for predicting no change", "least_change_taken_as_resolved": "45%"}, "Tauc gap": {"bar": "missed, with an error in a change of 23%, against a bar of 9% and 39% for predicting no change", "least_change_taken_as_resolved": "26%"}, "mean bond length": {"bar": "missed, with an error in a change of 2.7% among films, against a bar of 2% and 22% for predicting no change", "least_change_taken_as_resolved": "4%"}, "mean coordination number": {"bar": "missed, with an error in a change of 13% (15% among films), against a bar of 10% and 69% for predicting no change", "least_change_taken_as_resolved": "17%"}}}, "atoms_in_the_cell": {"O": 65, "Si": 28, "Zn": 9}, "density_g_per_cm3": 2.686, "youngs_modulus_gpa": 65.928, "mean_coordination": 4.054, "mean_bond_length_angstrom": 1.705, "formation_energy_ev_per_atom": -2.709, "static_dielectric_constant": 4.836, "refractive_index": 1.522, "tauc_gap_ev": 5.076, "bulk_modulus_gpa": 38.96, "shear_modulus_gpa": 27.065, "electronic_dielectric_constant": 2.287, "hse06_gap_between_levels_at_gamma_ev": 4.866, "failures": [], "structure_from_the_learned_potential": {"cubic_cell_side_angstrom": 11.449, "positions_angstrom": {"O": [[7.833, 2.219, 4.135], [10.984, 2.931, 2.833], [6.421, 9.801, 11.221], [6.808, 3.479, 11.208], [0.444, 9.872, 11.392], [4.253, 3.079, 0.398], [6.25, 4.587, 8.84], [3.832, 4.205, 4.061], [4.98, 6.335, 3.351], [8.259, 3.693, 6.758], [0.224, 0.806, 7.038], [6.122, 9.674, 8.658], [5.275, 7.762, 7.054], [9.703, 10.533, 6.872], [5.836, 10.666, 2.202], [6.11, 1.647, 1.464], [5.464, 0.996, 3.989], [1.671, 4.075, 6.505], [5.816, 4.171, 2.221], [10.923, 11.165, 9.273], [9.717, 7.585, 2.796], [5.078, 10.243, 6.278], [9.121, 9.451, 4.478], [2.335, 9.481, 1.883], [7.607, 11.384, 5.339], [10.663, 5.376, 1.86], [10.012, 4.852, 4.447], [0.673, 0.436, 3.676], [4.013, 5.661, 11.23], [3.158, 7.73, 8.579], [1.073, 4.922, 3.748], [0.511, 7.625, 1.373], [9.754, 6.534, 9.031], [9.69, 7.211, 0.176], [8.045, 9.353, 1.911], [1.398, 2.649, 8.556], [0.419, 5.076, 9.37], [0.281, 2.509, 5.261], [3.687, 0.716, 1.944], [2.046, 2.564, 3.202], [5.437, 7.586, 10.176], [2.687, 4.754, 1.79], [6.062, 1.862, 6.264], [6.411, 4.625, 4.834], [0.054, 6.457, 7.038], [3.32, 6.13, 6.454], [9.252, 1.395, 7.996], [7.84, 5.706, 10.62], [0.607, 7.679, 9.316], [1.573, 0.731, 10.747], [2.047, 3.741, 10.9], [8.716, 3.564, 9.288], [10.785, 3.38, 7.336], [1.862, 9.998, 9.223], [7.519, 9.087, 6.518], [5.614, 8.195, 1.682], [2.471, 8.212, 11.089], [4.359, 3.753, 6.822], [2.978, 10.802, 4.659], [7.177, 7.801, 3.762], [4.724, 8.831, 4.105], [8.002, 8.229, 9.873], [2.956, 4.824, 8.705], [2.981, 8.694, 6.111], [2.382, 1.591, 6.378]], "Si": [[2.425, 4.136, 3.264], [10.992, 4.528, 3.199], [5.238, 0.685, 2.427], [8.542, 8.563, 3.266], [3.65, 7.568, 7.041], [1.381, 8.859, 0.803], [8.52, 10.167, 5.817], [0.569, 2.047, 3.756], [6.825, 1.306, 4.935], [0.825, 10.908, 10.158], [9.268, 3.025, 7.825], [3.076, 4.648, 7.047], [5.332, 4.774, 3.681], [11.309, 6.41, 8.599], [5.624, 7.774, 3.318], [5.835, 3.143, 0.977], [7.431, 4.296, 9.933], [6.554, 9.562, 1.34], [6.039, 9.218, 7.113], [0.959, 2.468, 6.888], [3.942, 9.684, 5.238], [2.007, 8.413, 9.481], [10.369, 0.239, 7.826], [1.623, 4.017, 9.345], [10.502, 6.953, 1.53], [3.229, 4.387, 0.341], [8.849, 6.915, 10.287], [6.497, 8.782, 9.947]], "Zn": [[2.876, 1.391, 0.365], [4.181, 1.878, 6.22], [4.902, 5.764, 9.49], [1.424, 0.11, 5.578], [11.184, 4.914, 6.041], [4.259, 7.543, 0.285], [8.334, 3.903, 4.77], [2.261, 11.079, 2.84], [6.305, 3.837, 6.822]]}}, "structure_relaxed_by_dft": {"cubic_cell_side_angstrom": 11.428, "positions_angstrom": {"O": [[7.798, 2.225, 4.124], [10.949, 2.916, 2.818], [6.384, 9.811, 11.199], [6.793, 3.487, 11.196], [0.461, 9.847, 11.385], [4.246, 3.071, 0.408], [6.242, 4.592, 8.824], [3.818, 4.191, 4.074], [4.964, 6.319, 3.343], [8.249, 3.685, 6.75], [0.22, 0.796, 7.032], [6.123, 9.688, 8.633], [5.261, 7.756, 7.04], [9.68, 10.501, 6.866], [5.829, 10.64, 2.228], [6.104, 1.632, 1.461], [5.437, 1.0, 3.995], [1.666, 4.058, 6.484], [5.805, 4.154, 2.237], [10.901, 11.128, 9.268], [9.705, 7.566, 2.775], [5.061, 10.235, 6.263], [9.109, 9.441, 4.456], [2.38, 9.442, 1.877], [7.592, 11.36, 5.326], [10.643, 5.356, 1.841], [9.981, 4.843, 4.432], [0.663, 0.416, 3.658], [4.023, 5.653, 11.217], [3.14, 7.708, 8.553], [1.056, 4.906, 3.749], [0.535, 7.596, 1.379], [9.722, 6.531, 8.982], [9.709, 7.211, 0.148], [8.037, 9.338, 1.89], [1.393, 2.648, 8.547], [0.404, 5.079, 9.367], [0.275, 2.492, 5.246], [3.679, 0.708, 1.931], [2.03, 2.555, 3.187], [5.424, 7.591, 10.141], [2.69, 4.752, 1.802], [6.058, 1.845, 6.28], [6.396, 4.628, 4.849], [0.087, 6.434, 7.019], [3.323, 6.11, 6.429], [9.235, 1.386, 7.994], [7.832, 5.716, 10.605], [0.591, 7.681, 9.297], [1.569, 0.739, 10.749], [2.043, 3.744, 10.89], [8.701, 3.561, 9.281], [10.769, 3.367, 7.322], [1.871, 9.988, 9.212], [7.5, 9.058, 6.49], [5.608, 8.179, 1.671], [2.471, 8.18, 11.06], [4.352, 3.733, 6.833], [2.973, 10.795, 4.642], [7.17, 7.782, 3.742], [4.715, 8.814, 4.095], [7.992, 8.243, 9.864], [2.938, 4.83, 8.69], [2.967, 8.677, 6.085], [2.379, 1.581, 6.376]], "Si": [[2.415, 4.125, 3.27], [10.959, 4.512, 3.184], [5.223, 0.679, 2.432], [8.534, 8.548, 3.245], [3.636, 7.553, 7.016], [1.403, 8.829, 0.806], [8.506, 10.142, 5.799], [0.554, 2.029, 3.738], [6.803, 1.301, 4.934], [0.83, 10.891, 10.152], [9.253, 3.015, 7.821], [3.069, 4.635, 7.032], [5.315, 4.763, 3.692], [11.285, 6.409, 8.578], [5.614, 7.757, 3.306], [5.83, 3.132, 0.987], [7.419, 4.304, 9.924], [6.54, 9.555, 1.336], [6.025, 9.212, 7.094], [0.95, 2.459, 6.877], [3.93, 9.672, 5.219], [2.001, 8.399, 9.462], [10.347, 0.223, 7.822], [1.609, 4.019, 9.337], [10.5, 6.936, 1.514], [3.228, 4.386, 0.351], [8.841, 6.924, 10.255], [6.484, 8.792, 9.926]], "Zn": [[2.906, 1.404, 0.34], [4.179, 1.857, 6.24], [4.886, 5.769, 9.464], [1.418, 0.108, 5.569], [11.169, 4.901, 6.017], [4.266, 7.535, 0.285], [8.313, 3.902, 4.766], [2.256, 11.046, 2.823], [6.296, 3.837, 6.83]]}}, "run_times": ["melt and quench on the learned potential PET-MAD-S 1.6 (with VASP's single points, to correct its pressure), 6 runs (100 to 102 atoms): 5,535 to 7,750 s each on 4 vCPUs (AMD EPYC).", "r²SCAN+rVV10 relaxation in VASP, 6 runs (100 to 102 atoms): 490 to 3,012 s each on 16 vCPUs (AMD EPYC).", "r²SCAN response to a field in VASP, 4 runs (100 to 102 atoms): 1,137 to 1,739 s each on 16 vCPUs (AMD EPYC).", "r²SCAN response to a field in VASP (again, by damped steps, as the Born charges had missed their sum rule), 3 runs (100 to 102 atoms): 1,058 to 3,068 s each on 16 vCPUs (AMD EPYC, Intel Xeon).", "r²SCAN+rVV10 force constants in VASP, 4 runs (100 to 102 atoms): 1,369 to 2,055 s each on 16 vCPUs (AMD EPYC, Intel Xeon).", "r²SCAN+rVV10 elastic constants in VASP, 6 runs (100 to 102 atoms): 1,628 to 2,989 s each on 16 vCPUs (AMD EPYC).", "HSE06 levels in VASP, 4 runs (100 to 102 atoms): 211 to 262 s each on 16 vCPUs (AMD EPYC, Intel Xeon).", "r²SCAN optical spectrum in VASP, 4 runs (100 to 102 atoms): 420 to 949 s each on 16 vCPUs (AMD EPYC, Intel Xeon)."]}